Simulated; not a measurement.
{"formula": "Hf4Mn3Ru", "space_group": "P4/mmm", "property": "relaxed structure and formation energy", "method": {"name": "r²SCAN", "program": "our DFT code", "known_error": "On magnetic metals in our tests, it missed measured formation enthalpies by 0.08 eV per atom and volumes by 2% on average. Its competing phases and elements may have used any of our builds. Put on one zero, their energies agreed within 0.13 meV per atom in nine of ten, but about one magnetic run in fifty ended in another state."}, "notes": ["A learned potential took the relaxation's first steps, and DFT finished it. No distortion of lower symmetry was looked for, except any that an order of spins or orbitals brings, so the crystal may be unstable against one.", "The values with spin–orbit coupling rest on a further run, with no atom moved and the spins started along c. All the others leave it out. In our tests on six compounds, our DFT code and VASP differed by 0.01 eV per atom on average in the coupling's effect on the formation energy.", "The hull is built from a list of measured and predicted phases of these elements, in the same method. Most of those were relaxed by a learned potential and then loosely by DFT, which in a few left the potential's cell as it was.", "In our tests the cohesive energies of 22 transition metals missed by 0.4 eV per atom on average, and a compound carries its elements' errors in proportion.", "The states at the Fermi level are averaged over about 0.1 eV.", "A label such as Hf1 counts that element's sites, in the structure's order.", "The formation energy is relative to hcp Hf, antiferromagnetic δ-Mn (lower in r²SCAN than its usual form) and hcp Ru.", "Our list of phases has no other structure of this formula, so none was compared.", "r²SCAN can give a metal moments that are too large, or that the real one lacks, and can choose the wrong order.", "r²SCAN's large moments on Mn made several metals' volumes over 5% too large in our tests."], "caution": "Some of these results are doubtful; see the notes after them.", "structure": {"cell": {"a": 3.197, "c": 12.868}, "sites": [["Hf", "2g", 0, 0, 0.1363], ["Hf", "2g", 0, 0, 0.3731], ["Mn", "1c", 0.5, 0.5, 0], ["Mn", "2h", 0.5, 0.5, 0.2487], ["Ru", "1d", 0.5, 0.5, 0.5]], "relaxed_in": "r²SCAN", "before_relaxation": {"source": "a calculated one from the Alexandria database", "space_group": "P4/mmm", "cell": {"a": 3.188, "c": 12.751}, "sites": [["Hf", "2g", 0, 0, 0.1246], ["Hf", "2g", 0, 0, 0.3709], ["Mn", "1c", 0.5, 0.5, 0], ["Mn", "2h", 0.5, 0.5, 0.2467], ["Ru", "1d", 0.5, 0.5, 0.5]]}}, "values": {"formation_energy_eV_per_atom": -0.223, "energy_above_hull_meV_per_atom": 101, "cohesive_energy_eV_per_atom": 5.4, "band_gap_eV": 0.0, "states_at_fermi_level_per_eV_per_atom": 0.61, "unenhanced_sommerfeld_coefficient_mJ_per_K2_per_mol_of_atoms": 1.43, "density_g_per_cm3": 12.37, "volume_Å3_per_atom": 16.44, "magnetic_order": "ferromagnetic", "kind_of_order_is_decided_in_this_method": false, "net_moment_μB_per_formula_unit": 2.75, "formation_energy_with_spin_orbit_eV_per_atom": -0.235, "band_gap_with_spin_orbit_eV": 0.0, "states_at_fermi_level_with_spin_orbit_per_eV_per_atom": 0.58, "dimensions_of_bonding": 3, "is_polar": false, "nearest_neighbours_Å": {"Hf–Mn": 2.68, "Hf–Ru": 2.79}, "neighbours": {"Hf1": "8 Mn (4 at 2.68 and 4 at 2.86 Å) and 6 Hf (1 at 3.05, 4 at 3.20 and 1 at 3.51 Å)", "Hf2": "4 Mn at 2.77 Å, 4 Ru at 2.79 Å and 6 Hf (1 at 3.05, 4 at 3.20 and 1 at 3.27 Å)", "Mn1": "8 Hf at 2.86 Å and 6 Mn at 3.20 Å", "Mn2": "8 Hf (4 at 2.68 and 4 at 2.77 Å), 5 Mn at 3.20 Å and 1 Ru at 3.23 Å", "Ru": "8 Hf at 2.79 Å, 4 Ru at 3.20 Å and 2 Mn at 3.23 Å"}, "lowest_mixture_of_other_formulas": [{"formula": "HfMn2", "space_group": "P6_3/mmc", "share_of_atoms": 0.562, "formation_energy_eV_per_atom": -0.192, "structure_is_from": "the Materials Project"}, {"formula": "HfRu", "space_group": "Pm-3m", "share_of_atoms": 0.25, "formation_energy_eV_per_atom": -0.864, "structure_is_from": "the Materials Project"}, {"formula": "Hf", "share_of_atoms": 0.188}], "energy_above_that_mixture_meV_per_atom": 101}, "notes_on_the_results": {"notes": ["The magnetic order is undecided, since the lowest states are too close to rank with confidence."]}, "run_times": {"relaxation_and_ground_state": ["The learned potential PET-OMat, first guess at the structure, which DFT may not use (8 atoms): 9 s on 4 vCPUs (AMD EPYC).", "Our DFT code, r²SCAN single point, 17 runs (spin-polarised): from 13 s (8 atoms, 72 k-points) to 66 s (8 atoms, 784 k-points) on 4 vCPUs (AMD EPYC), summing to 10 min.", "Our DFT code, r²SCAN single point, 8 runs (spin-polarised): from 23 s (16 atoms, 128 k-points, light settings) to 58 s (32 atoms, 64 k-points, light settings) on 16 vCPUs (AMD EPYC), summing to 5.1 min.", "Our DFT code, r²SCAN relaxation, 7 runs (spin-polarised): from 17 s (8 atoms, 256 k-points, 7 steps) to 89 s (16 atoms, 392 k-points, 5 steps) on 16 vCPUs (AMD EPYC), summing to 5.3 min.", "Our DFT code, r²SCAN single point (8 atoms, 256 k-points, spin-polarised, light settings): 45 s on 4 vCPUs (AMD EPYC).", "Our DFT code, r²SCAN single point with band energies (8 atoms, 784 k-points, bands at 175 k-points, spin-polarised): 32 s on 16 vCPUs (AMD EPYC).", "Our DFT code, r²SCAN single point with density of states (8 atoms, 243 k-points, 1,944-point k-mesh for the density of states, spin-polarised): 16 s on 16 vCPUs (AMD EPYC).", "Our DFT code, r²SCAN+SOC single point with density of states (8 atoms, 243 k-points, 1,944-point k-mesh for the density of states): 39 s on 16 vCPUs (AMD EPYC).", "Together these used 3.9 vCPU-hours."]}}